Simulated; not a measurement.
{"material": "I4/mmm In(101) on P3₁21 BaZnO₂(10-10)", "family": "metals on semiconductors and insulators", "design": {"substrate": "BaZnO2", "film": "In", "fit": 1}, "method": "One abrupt interface between two stoichiometric slabs in vacuum, at 0 K, with the film strained to the substrate. Indices are on the axes of each space group's standard setting. Each crystal was relaxed beforehand in r²SCAN+rVV10 in VASP. The learned potential PET-MAD ranked its faces and endings, and with D3 chose the arrangement, and but for magnetic metals and some other magnets set the film's thinning and inner displacements and each slab's far face, which DFT holds as they are. r²SCAN+rVV10 in our DFT code (PAW, 480 eV, dipole correction) relaxed up to 6 Å on each side of the interface, and the same atoms of each slab alone, for up to three pairs of endings. The values are those of the pair with the highest work of separation less the cost of its two cuts, which is the potential's less what the bare slabs gain in DFT. Band edges are those of the unstrained bulk crystals in HSE06, plus any spin–orbit shift from r²SCAN in VASP, lined up by the atoms' potentials in each slab's middle, and followed to the interface along any field there.", "check_against_measurements": {"summary": "The barriers were compared with published measurements on 249 pairs, whatever face was measured and with a pair's two barriers related by its measured gap, and were 0.45 eV off for electrons and 0.53 for holes (root mean square), with the largest misses on wide gaps. Their differences between two substrates under one metal beat predicting none, though for electrons only narrowly without the gaps of over 5 eV, but those between two metals on one substrate didn't: they were 0.44 eV off against 0.38, though 70% of those measured at 0.2 eV or more had the right sign. The works were compared with those of 62 pairs, mostly from liquid drops on ceramics or glass and then raised by 28% (the median by which the solid metals' calculated surface energies exceed their liquids' measured surface tensions), and were 0.76 J/m² too high on average, most of all on nitrides, SiC and diamond, and their differences were worse than predicting none (1.04 against 0.54 J/m²). The dipole is unchecked. Where two metals' barriers were calculated to differ by 0.65 eV or more, the measured difference was typically a third of that, so a ranking of metals is the calculation's, and may not hold in real contacts. The 25 electron barriers that were calculated at 0.6 eV or less, with 1.5 eV or more for holes, were 0.5 eV too low on average. About a fifth of the library was added after this comparison: most of its magnets, ordered alloys and semimetals, every crystal of over 24 atoms, and those with Pr, Nd or a noble gas. Eleven electron barriers with those metals, seven of them Cr's, were then 0.77 eV off, or 0.43 without Cr on BN, which was 2.2 eV too low. Three more were stopped unfinished.", "properties": {"electron barrier": {"bar": "missed, with an error in a change of substrate of 0.63 eV, against a bar of 0.40 and 1.31 for predicting no change", "least_change_taken_as_resolved": "0.65 eV"}, "hole barrier": {"bar": "missed, with an error in a change of substrate of 0.80 eV, against a bar of 0.40 and 1.71 for predicting no change", "least_change_taken_as_resolved": "0.8 eV"}}, "failed": {"a barrier's change between two metals on one substrate": "an error of 0.44 eV, against a bar of 0.40 and 0.38 for predicting no change", "work of separation": "an error in a change of 1.04 J/m², against a bar of 0.45 and 0.54 for predicting no change"}}, "warnings": ["Nothing tests how far the two crystals would react in time, or whether this interface could be grown. Other faces, endings or oxygen contents can give very different values."], "caution": "Some of these results are doubtful; see the notes after them.", "substrate": {"formula": "BaZnO2", "space_group": "P3_121", "face": "(10-10)", "cells_in_the_ending": 1, "outer_planes_before_relaxing": "ZnO, ZnO at 0.8 Å, BaO at 1.3 Å, O at 2.3 Å", "on_the_relaxed_bare_face": "each element's outermost atom lies at a depth of 0.0 Å for O, 0.3 Å for Zn and 1.1 Å for Ba", "hse06_gap_eV": 3.98, "r2scan_rvv10_gap_without_spin_orbit_coupling_eV": 2.82, "spin_orbit_coupling_included": true, "bare_ionisation_energy_eV": 6.23, "bare_electron_affinity_eV": 2.25}, "film": {"formula": "In", "space_group": "I4/mmm", "face": "(101)", "cells_in_the_ending": 1, "outer_planes_before_relaxing": "In, In at 2.7 Å", "note": "The lattice lengths are the unstrained crystal's, and the bare levels the strained film's.", "bare_work_function_eV": 3.94}, "fit": "4 cells of In(101) on 1 of BaZnO₂(10-10), with [10-1] along [1-210], in 39.3 Å² and 68 atoms; the film is strained by +1.7% and +1.3% in the plane and −2.4% along its normal", "values": {"electron_barrier_eV": 1.21, "hole_barrier_eV": 2.77, "work_of_separation_J_per_m2": 0.98, "shortest_distance_across_A": 2.23, "interface_dipole_eV": 0.48}, "standard_errors": {}, "definitions": {"electron_barrier_eV": "The substrate's conduction edge less the Fermi level.", "hole_barrier_eV": "The Fermi level less the substrate's valence edge.", "work_of_separation_J_per_m2": "The energy to part the interface into two relaxed slabs, with the film still strained.", "shortest_distance_across_A": "The shortest distance between an atom of the substrate and one of the film.", "interface_dipole_eV": "How far joining raises the film's levels against the substrate's, from where a common vacuum level puts them."}, "search": ["the learned potential PET-MAD, with D3's dispersion, relaxed 48 placings of 3 pairs of endings, and has a work of separation of 1.01 J/m² for this one", "BaZnO₂ ends, before relaxing and in one cell of its face, in ZnO, ZnO at 0.8 Å, BaO at 1.3 Å, O at 2.3 Å"], "other_endings": ["in the same DFT with BaZnO₂ ending in O, BaZn at 0.6 Å, O at 1.3 Å, BaO at 2.3 Å, which ranks 0.09 J/m² behind: electron barrier 1.76 eV, hole barrier 2.22 eV, dipole +0.79 eV and work of separation 0.92 J/m², with a bare ionisation energy of 5.36 eV for BaZnO₂ and In–O nearest across (its joined cell's furthest atom, of In, moved 0.51 Å)", "in the same DFT with BaZnO₂ ending in BaO, O at 1.1 Å, BaZn at 1.8 Å, O at 2.4 Å, which ranks 0.39 J/m² behind: electron barrier 1.41 eV, hole barrier 2.57 eV, dipole +2.38 eV and work of separation 0.60 J/m², with a bare ionisation energy of 4.13 eV for BaZnO₂ and In–O nearest across (its joined cell's furthest atom, of In, moved 0.82 Å)"], "bonding": "shortest distance across 2.23 Å (In–O, the film's atom first); contacts within 1.17 times their covalent radii and 0.7 Å of both atoms' shortest: In–O 5.1 per nm² at 2.23 Å, In–Zn 2.5 per nm² at 2.65 Å, In–Ba 2.5 per nm² at 3.75 Å", "structure": {"cell_A": [[5.863, 0.0, 0.0], [0.0, 6.701, 0.0], [0.0, 0.0, 46.08]], "symbols": "Ba O O Ba Zn O O Ba Zn O O Zn Ba O O Ba Zn O O Ba Zn O O Zn Ba O O Ba Zn O O Ba Zn O O Zn Ba O O Ba Zn O O Ba Zn O O Zn In In In In In In In In In In In In In In In In In In In In", "substrate_atoms": 48, "positions_from_the_learned_potential_A": [[0.97, 6.28, 6.99], [4.53, 0.01, 7.48], [2.1, 4.28, 7.98], [3.74, 2.22, 8.62], [3.48, 5.58, 8.58], [2.03, 0.32, 9.2], [4.24, 4.76, 10.16], [1.03, 4.46, 10.38], [1.18, 1.11, 10.72], [5.34, 1.98, 10.74], [2.44, 2.49, 11.51], [4.15, 3.36, 11.58], [3.94, 0.01, 11.94], [1.31, 6.44, 12.19], [5.04, 4.19, 13.06], [0.9, 2.23, 13.69], [0.5, 5.58, 13.69], [5.04, 0.28, 14.32], [1.33, 4.75, 15.2], [3.94, 4.47, 15.45], [4.15, 1.12, 15.8], [2.42, 1.96, 15.84], [5.35, 2.51, 16.62], [1.22, 3.35, 16.66], [1.01, 0.0, 17.01], [4.26, 6.42, 17.25], [2.11, 4.19, 18.14], [3.84, 2.23, 18.77], [3.43, 5.58, 18.77], [2.11, 0.28, 19.4], [4.26, 4.75, 20.28], [1.01, 4.47, 20.52], [1.22, 1.12, 20.87], [5.35, 1.96, 20.91], [2.44, 2.5, 21.69], [4.15, 3.35, 21.74], [3.95, 0.0, 22.06], [1.3, 6.46, 22.36], [5.05, 4.2, 23.2], [0.94, 2.16, 23.85], [0.53, 5.57, 23.86], [4.99, 0.24, 24.55], [1.5, 4.52, 25.1], [3.96, 4.67, 25.49], [4.32, 1.21, 26.05], [2.45, 1.8, 26.12], [5.34, 2.76, 26.6], [1.31, 3.43, 26.69], [3.12, 6.21, 39.09], [2.12, 1.18, 36.43], [4.06, 1.2, 33.87], [3.02, 6.07, 31.29], [2.22, 4.38, 28.97], [0.19, 1.19, 39.09], [5.06, 2.86, 36.43], [1.12, 2.87, 33.87], [0.04, 1.17, 31.2], [5.03, 6.42, 28.6], [3.12, 2.86, 39.09], [2.12, 4.53, 36.43], [4.06, 4.55, 33.87], [2.89, 2.49, 31.28], [2.06, 0.81, 28.07], [0.19, 4.54, 39.09], [5.06, 6.21, 36.43], [1.12, 6.22, 33.87], [0.06, 4.59, 31.31], [4.99, 3.04, 28.78]], "relaxed_positions_A": [[0.97, 6.28, 6.99], [4.53, 0.01, 7.48], [2.1, 4.28, 7.98], [3.74, 2.22, 8.62], [3.48, 5.58, 8.58], [2.03, 0.32, 9.2], [4.24, 4.76, 10.16], [1.03, 4.46, 10.38], [1.18, 1.11, 10.72], [5.34, 1.98, 10.74], [2.44, 2.49, 11.51], [4.15, 3.36, 11.58], [3.94, 0.01, 11.94], [1.31, 6.44, 12.19], [5.04, 4.19, 13.06], [0.9, 2.23, 13.69], [0.5, 5.58, 13.69], [5.04, 0.28, 14.32], [1.33, 4.75, 15.2], [3.94, 4.47, 15.45], [4.15, 1.12, 15.8], [2.42, 1.96, 15.84], [5.35, 2.51, 16.62], [1.22, 3.35, 16.66], [1.01, 0.0, 17.01], [4.26, 6.42, 17.25], [2.11, 4.19, 18.14], [3.84, 2.23, 18.77], [3.43, 5.58, 18.77], [2.11, 0.28, 19.4], [4.26, 4.75, 20.28], [1.01, 4.47, 20.52], [1.22, 1.12, 20.87], [5.35, 1.96, 20.91], [2.43, 2.5, 21.68], [4.15, 3.35, 21.74], [3.95, -0.0, 22.06], [1.31, 6.45, 22.34], [5.06, 4.2, 23.18], [0.92, 2.17, 23.85], [0.54, 5.58, 23.86], [4.98, 0.23, 24.53], [1.5, 4.51, 25.09], [3.96, 4.65, 25.47], [4.32, 1.22, 26.01], [2.46, 1.82, 26.09], [5.36, 2.75, 26.55], [1.31, 3.43, 26.7], [3.03, 6.11, 39.12], [2.03, 1.08, 36.46], [3.96, 1.09, 33.9], [3.03, 6.14, 31.34], [2.19, 4.45, 28.98], [0.1, 1.09, 39.12], [4.97, 2.76, 36.46], [1.03, 2.77, 33.9], [0.15, 1.15, 31.21], [5.04, 6.39, 28.61], [3.03, 2.76, 39.12], [2.03, 4.43, 36.46], [3.96, 4.45, 33.9], [3.0, 2.58, 31.3], [2.08, 0.86, 28.06], [0.1, 4.44, 39.12], [4.97, 6.11, 36.46], [1.03, 6.12, 33.9], [0.02, 4.54, 31.35], [4.96, 3.0, 28.73]], "largest_force_eV_per_A": 0.065}, "notes_on_the_results": {"known_limit": "Against measurements of liquid metals on crystals with a gap, this method's works of separation did worse than predicting no change. They are those of ideal, clean faces, and can be many times the measured ones, above all on diamond, SiC and nitrides. ", "warnings": ["The calculated cell of In differs in shape from its measured one by over 5%, so the fit and the strains may not be the real crystal's."]}, "run_times": ["structure search with the learned potential PET-MAD and D3 (68 atoms): 136 s on 16 vCPUs (AMD EPYC).", "r²SCAN+rVV10 potentials and edges of a bulk crystal in our DFT code (12 atoms): 10 s on 16 vCPUs (Intel Xeon).", "HSE06 band edges of a bulk crystal in our DFT code (12 atoms): 13 s on 16 vCPUs (AMD EPYC).", "r²SCAN+rVV10 relaxation of a slab in our DFT code, 7 runs (20 to 68 atoms): 25 to 354 s each on 16 vCPUs (AMD EPYC).", "r²SCAN+rVV10 single point of a slab in our DFT code, 7 runs (20 to 68 atoms): 35 to 147 s each on 16 vCPUs (AMD EPYC, Intel Xeon)."]}